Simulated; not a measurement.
{"formula": "Cu2MoO4", "space_group": "Fddd", "property": "point defect", "of": {"defect": "N on O's site"}, "method": {"name": "r²SCAN supercell at one k-point, searched from several starting structures in PBEsol, corrected for its size, and set against HSE06's band edges", "program": "VASP 6.6.1, with our DFT code for the band edges and the permittivity, and pydefect 0.10.1 for the correction", "known_error": "Twenty-four acceptors' levels were 0.26 eV from measured ones on average, and mostly too deep; formation energies were 0.5 eV off for Schottky and Frenkel pairs, nearly all in halides, and a like calculation of neutral oxygen vacancies was 0.8 eV off."}, "notes": ["Charges from +1 to −1 were calculated, in a supercell of 70 atoms whose images lie 9.9 Å apart. There, at one mean-value k-point, away from Γ, VASP relaxed ten defect structures with PBEsol, and then, with r²SCAN, the best at each charge that the defect held. A relaxation stops, often at its first step in the second functional, once it is predicted to gain under 4 meV more in the first or 8 meV in the second, and that gain is counted. One that runs out of steps may have up to 50 meV left. The size correction (after Kumagai and Oba) uses a static permittivity of 7.4 to 9.7 by axis.", "The remaining notes are on the crystal's structure and ground state.", "r²SCAN binds monovalent Cu in oxides too weakly against divalent Cu and the metal, by about 0.1 eV for each Cu atom in our test against measurement. So it makes Cu₂O unstable against CuO and Cu, though the real one is stable.", "r²SCAN puts Cu's and Ag's filled d levels too high, so such a compound's gap is typically 0.8 to 1.5 eV too narrow, and can close."], "caution": "Some of these results are doubtful; see the notes after them.", "structure": {"origin_choice": 2, "cell": {"a": 8.917, "b": 9.26, "c": 9.949}, "sites": [["Cu", "16g", 0.125, 0.125, 0.4927], ["Mo", "8a", 0.125, 0.125, 0.125], ["O", "32h", -0.0133, 0.267, 0.4833]], "relaxed_in": "r²SCAN", "starting_structure": "a calculated one from the Open Quantum Materials Database"}, "values": {"host_band_gap_eV": 2.54, "stable_charges": [0, -1], "transition_levels": [{"charges": "0/-1", "above_valence_band_eV": 0.9, "below_conduction_band_eV": 1.64}], "formation_energy_with_fermi_level_at_valence_band_top_eV": {"0": 2.69, "-1": 3.59}, "formation_energy_with_fermi_level_in_mid_gap_eV": 2.32, "growth_for_these_energies": {"favours_the_defect": "most", "chemical_potentials_from_elements_at_0_K_eV": {"N": -1.03, "O": -1.58}, "in_equilibrium_with": ["the phases into which the crystal would decompose, in its place", "elemental Cu", "N₂ gas at 1000 K and 1 bar", "solid CuMoO₄ from the Materials Project", "solid Mo₄O₁₁ from OQMD"]}, "unpaired_electrons": {"0": 1, "-1": 0}}, "ground_state": {"method": "r²SCAN", "program": "our DFT code", "energy_above_hull_meV_per_atom": 52, "magnetic_order": "none"}, "notes_on_the_results": {"notes": ["Aligned by the mean electrostatic potential, HSE06's valence-band top lies 0.66 eV below r²SCAN's, and its conduction-band bottom 0.26 eV above r²SCAN's, whose gap is 1.62 eV with the supercell's settings. Unless it is said below, a deep level stays put while those edges move, so its depth changes by that edge's shift.", "At a charge of −1, it has 1 Mo at 1.77 Å and 2 Cu at 1.80 to 1.92 Å, where O had 1 Mo at 1.78 Å and 1 Cu at 1.81 Å, and one Cu atom has moved 1.1 Å towards the defect's site. At a charge of 0, with one unpaired electron and 35% of the atoms' spin on one Cu, it has 2 Cu at 1.80 to 1.91 Å and 1 Mo at 1.80 Å, where O had 1 Mo at 1.78 Å and 1 Cu at 1.81 Å, and one Cu atom has moved 0.9 Å towards the defect's site.", "These energies put the crystal 52 meV per atom above its competing phases of other formulas, so it is taken as level with them, which narrows the chemical potentials' range or fixes them.", "The following capture's numbers are only for information, and aren't settled, since its level may in truth be shallow. At a charge of 0 the defect can capture an electron from the conduction-band bottom, which frees 1.64 eV. The atoms then move, by 4.4 amu^½ Å in mass-weighted distance, and give 0.24 eV to phonons, so the emission peaks at 1.40 eV. Of that relaxation, 0.10 eV is the correction for the cell's size, mostly for the ions' polarisation beyond it. The motion and its forces are only those within the cell. By the forces that set off that motion, the phonons' mean energy is 59 meV, and so the Huang–Rhys factor is 4.1. That makes the band 0.28 eV wide at half its height in the cold, and 0.31 eV at 300 K. The two states' parabolas cross 2.0 eV up, which is the classical barrier to capture without light. Any error in HSE06's gap passes into these energies.", "With the Fermi level at the valence-band top, the formation energy is 3.75 eV at a charge of +1. By these runs that charge is never stable, and in a larger cell the defect may not keep it.", "N₂ and O₂ are taken as no richer than at 1000 K and 1 bar, and all else is at 0 K. No growth is in equilibrium with so unstable a crystal. Its own atoms' chemical potentials are on average 0.05 eV higher than those that are used, and one element's may be many times that, which would shift the formation energies, but not the levels.", "The depth of the level (0/−1) is nearly all the valence-band top's move to HSE06's and the size correction, so it may in truth be shallow. Only the nearest neighbours are listed, so longer bonds may be left out. In such a compound of Mo, HSE06's gap may be too wide as well as too narrow, and the levels' depths err with it. The edges' error also passes into the formation energies of charged states, and of those with a shallow or localised carrier.", "The remaining notes are on the crystal's structure and ground state.", "The crystal's relaxation moved far from the starting structure."]}, "run_times": {"this_property": ["Our DFT code, r²SCAN single point (14 atoms, 4×4×4 k-mesh): 17 s on 4 vCPUs (Intel Xeon Platinum 8259CL).", "Our DFT code, HSE06 single point with band energies (14 atoms, 4×4×4 k-mesh, bands at 2 k-points): 68 s on 16 vCPUs (AMD EPYC).", "Our DFT code, r²SCAN single point with band energies (14 atoms, 5×5×5 k-mesh, bands at 4 k-points): 36 s on 4 vCPUs (AMD EPYC 7R43).", "Our DFT code, r²SCAN DFPT Γ-point phonons, permittivity and Born charges with their ground state (14 atoms, 75 k-points, further k-points of its own for the field's response): 2.5 min on 4 vCPUs (Intel Xeon 6975P-C).", "pydefect, finite-size charge corrections, 18 runs: 2 to 3 s each on 4 vCPUs, summing to 42 s.", "Its runs, timed or not, include those on the perfect crystal, and any on an element, but not those behind its hull of competing phases."]}}